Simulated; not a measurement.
{"formula": "Ce2NbReN6", "space_group": "P2_1/c", "property": "orbital make-up of the electronic states", "method": {"name": "r²SCAN, with Löwdin's projections of the states", "program": "our DFT code", "known_error": "In our tests on 61 crystals, our DFT code and VASP agreed within 0.05 eV on a centre and 1 point on a share nine times in ten, but another choice of orbitals often changes a share by 10 to 60% of itself, and typically moves a centre by 0.1 eV, or by 0.3 for an early metal's d and 0.7 for a metal's p."}, "notes": ["Our DFT code projects the states on free atoms' orbitals, made orthogonal by Löwdin's method, and our own script averages over energy, so counts and shares are approximate.", "A shell's centre is the mean energy of the middle 80% of its filled states, over all its element's atoms, and its marks are the means around their 10% and 90% points. Its count includes its share of the bonds, so a formally empty shell has one too.", "What a shell has below the lowest energy that is counted, as in the 2s bands of N, O and F, is left out, so its count can be short.", "Energies are from the Fermi level, and states are counted down to −12 eV. A shell may have gaps between its marks, so its centre is a mean and needn't be a level. Weight in a distant band can pull a mark far out, and the centre too.", "Densities of states are of both spins, and are converged to about 5%, except beside narrow peaks and in dips. Those at the Fermi level are averaged over about 0.1 eV, so beside a steep edge they take in its tail.", "The rest of the states lies in shells that aren't named, such as most elements' outer s, or in no orbital, as between the atoms. Most metals' empty p shells aren't projected on, so their neighbours' counts and shares take in part of that weight.", "The d shell of Ce is wide enough to take in part of the neighbours' states, so its weight in the filled states and at the Fermi level can be too high.", "These states are calculated without spin–orbit coupling, which would split Ce 4f and Re 5d.", "The remaining notes are on the crystal's structure and ground state.", "r²SCAN leaves the 4f electron of trivalent Ce at the Fermi level, which can make an insulator a metal. A partly filled 4f shell has several states in r²SCAN, and a calculation can end in one that is up to 0.1 eV per atom above the lowest."], "values": {"filled_shells": {"Ce 5d": {"electrons_per_atom": 1.5, "centre_eV": -4.24, "lower_mark_eV": -6.3, "upper_mark_eV": -2.1}, "Ce 4f": {"electrons_per_atom": 1.0, "centre_eV": -1.79, "lower_mark_eV": -4.1, "upper_mark_eV": -0.1}, "Nb 4d": {"electrons_per_atom": 2.9, "centre_eV": -4.43, "lower_mark_eV": -6.6, "upper_mark_eV": -1.3}, "Re 5d": {"electrons_per_atom": 4.3, "centre_eV": -5.08, "lower_mark_eV": -6.7, "upper_mark_eV": -0.9}, "N 2p": {"electrons_per_atom": 3.9, "centre_eV": -3.83, "lower_mark_eV": -6.3, "upper_mark_eV": -1.7}}, "states_at_the_fermi_level_per_eV_per_atom": 0.53, "mean_states_per_eV_per_atom_in_ranges_from_the_fermi_level": {"−1.5 to 0 eV": 0.19, "−0.3 to 0 eV": 0.37, "0 to 0.3 eV": 1.16, "0 to 1.5 eV": 2.04}, "shares_at_the_fermi_level_percent": {"Ce 4f": 52, "Re 5d": 22, "N 2p": 15, "Nb 4d": 7, "Ce 5d": 3, "the rest": 1}, "states_at_the_fermi_level_per_eV_per_atom_of_its_element": {"Ce 5d": 0.086, "Ce 4f": 1.38, "Nb 4d": 0.39, "Re 5d": 1.15, "N 2p": 0.13}}, "structure": {"cell": {"a": 5.526, "b": 5.626, "c": 9.626, "beta": 125.03}, "sites": [["Ce", "4e", 0.2455, 0.0495, 0.7498], ["Nb", "2a", 0, 0, 0], ["Re", "2d", 0.5, 0, 0.5], ["N", "4e", 0.1609, 0.1935, 0.4582], ["N", "4e", 0.2649, 0.704, 0.457], ["N", "4e", 0.3359, 0.0198, 0.2544]], "relaxed_in": "r²SCAN", "starting_structure": "a calculated one from the Alexandria database"}, "ground_state": {"method": "r²SCAN", "program": "our DFT code", "energy_above_hull_meV_per_atom": 31, "magnetic_order": "none"}, "notes_on_the_results": {"notes": ["Within 1.5 eV of the Fermi level the density of states, per eV and atom and averaged over about 0.1 eV, is highest (5.07) at +0.55 eV. It stays above half of that from +0.33 to +0.78 eV. Within 1.5 eV of the Fermi level it is lowest (0.017) at −1.10 eV."]}, "run_times": {"this_property": ["Our DFT code, r²SCAN single point with density of states (20 atoms, 245 k-points, 1,296-point k-mesh for the density of states): 2.1 min on 16 vCPUs (Intel Xeon)."]}}